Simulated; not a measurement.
{"formula": "Cu4O(PO4)2", "space_group": "P-1", "property": "effective masses", "method": {"name": "r²SCAN without spin–orbit coupling or phonons, as the bare bands' conductivity masses, averaged over each edge's carriers at 300 K", "program": "The DFT code and BoltzTraP2 26.3.1", "known_error": "We have no test on magnets or on bands as narrow as its electrons' and holes', whose masses depend strongly on the functional, and whose real carriers often hop as small polarons."}, "notes": ["A carrier's mass is the harmonic mean over directions.", "The distance to the next band is the least at one k-point, among the states within 0.1 eV of the edge.", "The moments are held in their order, which a real crystal may have lost at 300 K. Another order, even of nearly the same energy, can halve or double a heavy mass.", "The remaining notes are on the crystal's structure and ground state.", "r²SCAN can choose the wrong magnetic order, or give one to a crystal that really has none."], "caution": "Some of these results are doubtful; see the notes after them.", "values": {"electron_mass_mₑ": 12, "electron_masses_by_direction_mₑ": {"at 19° from the normal to the ab plane": 9.6, "at 17° from [1−10]": 11, "at 20° from [110]": 17}, "electron_density_of_states_mass_mₑ": 7.3, "effective_density_of_conduction_states_at_300_K_per_cm3": 4.9e+20, "distance_to_the_next_conduction_band_of_its_spin_eV": 0.0, "hole_mass_mₑ": 12, "hole_masses_by_direction_mₑ": {"at 14° from [101]": 6.9, "at 13° from [1−1−1]": 14, "at 21° from b": 24}, "hole_density_of_states_mass_mₑ": 9.5, "effective_density_of_valence_states_at_300_K_per_cm3": 7.4e+20, "distance_to_the_next_valence_band_of_its_spin_eV": 0.0}, "structure": {"cell": {"a": 6.252, "b": 7.567, "c": 8.038, "alpha": 99.77, "beta": 112.16, "gamma": 97.9}, "sites": [["Cu", "2i", 0.0898, 0.3778, 0.2393], ["Cu", "2i", 0.1494, 0.8815, 0.5876], ["Cu", "2i", 0.3434, 0.8253, 0.0635], ["Cu", "2i", 0.3876, 0.6076, 0.7601], ["P", "2i", 0.1281, 0.239, 0.8481], ["P", "2i", 0.5003, 0.284, 0.5777], ["O", "2i", 0.0131, 0.0856, 0.6656], ["O", "2i", 0.0203, 0.7735, 0.0372], ["O", "2i", 0.1488, 0.4296, 0.8065], ["O", "2i", 0.2016, 0.776, 0.7971], ["O", "2i", 0.2476, 0.2925, 0.4628], ["O", "2i", 0.3488, 0.7199, 0.537], ["O", "2i", 0.3715, 0.2078, 0.9704], ["O", "2i", 0.383, 0.5312, 0.2641], ["O", "2i", 0.4914, 0.8756, 0.328]], "relaxed_in": "r²SCAN", "starting_structure": "a measured one from the Crystallography Open Database"}, "ground_state": {"method": "r²SCAN", "program": "dft", "energy_above_hull_meV_per_atom": 11, "magnetic_order": "antiferromagnetic"}, "notes_on_the_results": {"notes": ["HSE06 puts a band edge in another valley, so the masses may differ from these.", "The gap of these bands, 1.31 eV, is well under HSE06's, 3.84, but HSE06 can overstate the gaps of such compounds, so either may be the nearer.", "The magnetic cell is twice as large as the crystal's primitive cell. That folds the bands, so the next band can be the same one, brought from another wavevector.", "The remaining notes are on the crystal's structure and ground state.", "Without a U, the gap in r²SCAN of a compound with moments on an open d shell can be several times too narrow."]}, "run_times": {"this_property": ["r²SCAN single point with band energies, 7 runs (60 atoms, 64 k-points, spin-polarised): from 1.7 min (bands at 43 k-points) to 4.7 min (bands at 160 k-points) on 16 vCPUs (AMD EPYC), summing to 27 min.", "BoltzTraP2, band interpolation and Boltzmann transport (60 atoms, 40 bands, 292 irreducible k-points): 8 s on 4 vCPUs (AMD EPYC).", "Together these used 7.2 vCPU-hours."]}}